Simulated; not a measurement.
{"formula": "CsSc3F10", "space_group": "Pmma", "property": "refractive index and optical absorption", "method": {"name": "r²SCAN by independent particles, moved to HSE06's gap, without excitons, local fields, phonons or spin–orbit coupling", "program": "dft", "known_error": "In our tests on 54 crystals with direct gaps over 1.2 eV, it missed the refractive index measured below the gap by 3% on average, while Abbe numbers were about a quarter too high, and absorption near the edge was often only half the measured."}, "notes": ["The onsets rest on HSE06's gap, which is too narrow in such halides, and leave out excitons, which lower a real edge and so take back part of that error. In our tests on five, that gap lay from 1.5 eV under the measured edge of absorption to 0.3 above it.", "Coordinates of k are in the reciprocal axes of the conventional cell.", "The remaining notes are on the crystal's structure and ground state.", "The gap of a halide in r²SCAN is typically 25 to 35% too narrow, by our tests."], "structure": {"cell": {"a": 8.066, "b": 7.569, "c": 6.801}, "sites": [["Cs", "2e", 0.25, 0, 0.0156], ["Sc", "2b", 0, 0.5, 0], ["Sc", "4h", 0, 0.2306, 0.5], ["F", "2d", 0, 0.5, 0.5], ["F", "2f", 0.25, 0.5, 0.039], ["F", "4i", 0.0172, 0, 0.6708], ["F", "4k", 0.25, 0.2226, 0.4651], ["F", "8l", 0.0231, 0.3055, 0.7999]], "relaxed_in": "r²SCAN", "starting_structure": "a calculated one from the Materials Project"}, "values": {"refractive_index_at_long_wavelengths": 1.51, "electronic_permittivity": 2.27, "refractive_index_at_589_nm": 1.52, "refractive_index_at_589_nm_by_polarisation": {"along a": 1.51, "along b": 1.53, "along c": 1.51}, "birefringence_at_long_wavelengths": 0.023, "birefringence_at_589_nm": 0.024, "abbe_number": 81, "onset_of_direct_absorption_at_1_per_μm_eV": 8.76, "onset_above_band_gap_eV": 0.66, "onset_of_direct_absorption_at_10_per_μm_eV": 9.18, "direct_absorption_at_589_nm_per_μm": 0, "efficiency_of_an_ideal_solar_cell_0.5_μm_thick_by_direct_absorption_percent": 0.0}, "ground_state": {"method": "r²SCAN", "program": "dft", "energy_above_hull_meV_per_atom": 0, "magnetic_order": "none"}, "notes_on_the_results": {"notes": ["Every transition is moved up by 1.84 eV, which makes the least direct gap 8.22 eV, as in HSE06. The band gap in HSE06 is 8.10 eV, and without phonons nothing is absorbed between the two.", "The transition across r²SCAN's least direct gap, at the zone-boundary point k = (0, 0.5, 0), is forbidden or nearly so: its Kane energy 2|p|²/m is under 0.01 eV. The first transition at that point whose mean Kane energy is 1 eV or more lies 1.33 eV higher.", "Direct absorption that is under 1 per μm, but can still matter in a thick piece, begins at the least direct gap of 8.22 eV.", "Some polarisation reaches 1 per μm at 8.75 eV, and at 8.95 eV all of them do, a spread of 0.20 eV. By axis, it is first reached at 8.76 eV along a, 8.95 eV along b and 8.75 eV along c.", "Up to 15 eV, the mean ε₂, smoothed by 0.1 eV, has peaks of 2.7 at 10.1 eV, 2.6 at 11.8 eV and 2.9 at 12.5 eV."]}, "run_times": {"this_property": ["HSE06 single point with band energies (28 atoms, 3×3×3 k-mesh, bands at 7 k-points): 40 s on 16 vCPUs (Intel Xeon).", "r²SCAN single point with independent-particle optics (28 atoms, 48 k-points, 24-point k-mesh for the optics, 236 bands, k·p interpolation between the k-points): 4.2 min on 4 vCPUs (Intel Xeon).", "r²SCAN single point with independent-particle optics (28 atoms, 48 k-points, 1 k-point for the optics, 90 empty bands): 66 s on 4 vCPUs (Intel Xeon).", "Together these used 32 vCPU-minutes."]}}